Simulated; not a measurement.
{"formula": "HfSe4Br2Cl4", "space_group": "P-1", "property": "relaxed structure and formation energy", "method": {"name": "r²SCAN+rVV10", "program": "dft", "known_error": "On crystals of molecules or chains in our tests, it missed measured formation enthalpies by 0.07 eV per atom and volumes by 3% on average. Its competing phases and elements may have used any of our builds. Put on one zero, their energies agreed within 0.13 meV per atom in nine of ten, but about one magnetic run in fifty ended in another state."}, "notes": ["A learned potential took the relaxation's first steps, and DFT finished it. No distortion of lower symmetry was looked for, except any that an order of spins or orbitals brings, so the crystal may be unstable against one.", "The values with spin–orbit coupling rest on a further run, with no atom moved. All the others leave it out.", "The hull is built from a list of measured and predicted phases of these elements, in the same method. Most of those were relaxed by a learned potential and then loosely by DFT, which in a few left the potential's cell as it was.", "In our tests the cohesive energies of 22 transition metals missed by 0.4 eV per atom on average, and a compound carries its elements' errors in proportion.", "The cohesive energy is relative to free atoms, and not to free molecules.", "A label such as Se1 counts that element's sites, in the structure's order.", "Our list of phases has no other structure of this formula, so none was compared."], "caution": "Some of these results are doubtful; see the notes after them.", "structure": {"cell": {"a": 7.198, "b": 7.32, "c": 7.83, "alpha": 62.99, "beta": 84.83, "gamma": 61.99}, "sites": [["Hf", "1a", 0, 0, 0], ["Se", "2i", 0.3369, 0.1186, 0.3025], ["Se", "2i", 0.3889, 0.253, 0.4988], ["Br", "2i", 0.0398, 0.3811, 0.8065], ["Cl", "2i", 0.1149, 0.8942, 0.7444], ["Cl", "2i", 0.3766, 0.7857, 0.1497]], "relaxed_in": "r²SCAN+rVV10", "before_relaxation": {"source": "a calculated one from the Open Quantum Materials Database", "space_group": "P-1", "cell": {"a": 7.449, "b": 7.583, "c": 8.144, "alpha": 62.39, "beta": 86.38, "gamma": 61.27}, "sites": [["Hf", "1a", 0, 0, 0], ["Se", "2i", 0.3177, 0.1198, 0.315], ["Se", "2i", 0.3875, 0.2497, 0.4973], ["Br", "2i", 0.0396, 0.3689, 0.7905], ["Cl", "2i", 0.1332, 0.8599, 0.781], ["Cl", "2i", 0.3626, 0.7911, 0.173]]}}, "values": {"formation_energy_eV_per_atom": -1.012, "energy_above_hull_meV_per_atom": 9, "cohesive_energy_eV_per_atom": 3.35, "band_gap_eV": 1.47, "gap_is_direct": false, "least_direct_gap_eV": 1.51, "density_g_per_cm3": 4.12, "volume_Å3_per_atom": 29.13, "magnetic_order": "none", "formation_energy_with_spin_orbit_eV_per_atom": -1.011, "band_gap_with_spin_orbit_eV": 1.46, "least_direct_gap_with_spin_orbit_eV": 1.5, "dimensions_of_bonding": 0, "is_polar": false, "nearest_neighbours_Å": {"Se–Se": 2.3, "Hf–Cl": 2.41, "Hf–Br": 2.64}, "neighbours": {"Hf": "4 Cl (2 at 2.41 and 2 at 2.47 Å) and 2 Br at 2.64 Å [HfCl₄Br₂ octahedron]", "Se1": "2 Se at 2.30 and 2.32 Å (90° apart) and 1 Br at 3.12 Å", "Se2": "2 Se at 2.30 and 2.32 Å (90° apart)", "Br": "1 Hf at 2.64 Å and 2 Se at 3.12 and 3.19 Å", "Cl1": "1 Hf at 2.41 Å", "Cl2": "1 Hf at 2.47 Å"}, "lowest_mixture_of_other_formulas": [{"formula": "HfCl4", "space_group": "P2/c", "share_of_atoms": 0.455, "formation_energy_eV_per_atom": -2.168, "structure_is_from": "the Materials Project"}, {"formula": "Se", "share_of_atoms": 0.318}, {"formula": "SeBr4", "space_group": "C2/c", "share_of_atoms": 0.227, "formation_energy_eV_per_atom": -0.154, "structure_is_by_analogy": true}], "energy_above_that_mixture_meV_per_atom": 9}, "notes_on_the_results": {"notes": ["The strongest bonds, judged by their lengths, form separate HfBr₂Cl₄ and Se₄ groups, and the shortest contact between those is Se–Cl at 3.06 Å.", "The formation energy is relative to hcp Hf, trigonal Se, solid Br₂ and Cl₂ molecules.", "No moments survive from a start with parallel spins.", "The band gap is indirect, from a point near k = (−0.14, 0.06, 0.33) to the zone-boundary point k = (0.5, 0.5, 0.5). The least direct gap lies at the zone-boundary point k = (0.5, 0.5, 0.5). Here k is in the reciprocal axes of the conventional cell.", "In our tests on crystals of molecules, so narrow a gap in r²SCAN+rVV10 was typically 25 to 40% narrower than HSE06's."]}, "run_times": {"relaxation_and_ground_state": ["The learned potential PET-MAD, first guess at the structure, which DFT may not use (11 atoms): 18 s on 4 vCPUs (AMD EPYC).", "r²SCAN+rVV10 single point (11 atoms, 36 k-points, spin-polarised): 18 s on 16 vCPUs (Intel Xeon).", "r²SCAN+rVV10 single point (11 atoms, 3×3×3 k-mesh): 14 s on 4 vCPUs (Intel Xeon).", "r²SCAN+rVV10 relaxation, 2 runs (11 atoms): 16 s (144 k-points, 2 steps) and 25 s (36 k-points, 11 steps) on 16 vCPUs (Intel Xeon).", "r²SCAN+rVV10 single point with band energies, 2 runs (11 atoms, 36 k-points): 13 s (bands at 37 k-points) and 15 s (bands at 126 k-points) on 16 vCPUs (Intel Xeon).", "r²SCAN+rVV10 single point with band energies (11 atoms, 36 k-points, bands at 15 k-points): 27 s on 4 vCPUs (Intel Xeon).", "r²SCAN+rVV10+SOC single point with band energies (11 atoms, 3×3×3 k-mesh, bands at 14 k-points): 20 s on 16 vCPUs (Intel Xeon).", "Together these used 32 vCPU-minutes."]}}